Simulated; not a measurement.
{"formula": "In4GaBi3", "space_group": "C2/m", "property": "Bader charges", "method": {"name": "r²SCAN+rVV10, with Bader's analysis of the density", "program": "our DFT code", "known_error": "In our tests on over 100 crystals, our DFT code's and VASP's mean charges of an element differed by 0.01 e in the median, and by about 0.3 e at most, in perchlorates, where our DFT code's match a calculation with all the electrons."}, "notes": ["Sites are numbered by element in the order of the structure's list, and are given only where an element's atoms differ by 0.05 e or more.", "A Bader charge is not an oxidation state: in a salt it's usually smaller, and in an alloy it also counts how the atoms share the space.", "Our own script averages the atoms' charges, and gives any maximum of the density on a bond between two like atoms of a non-metal or metalloid to those atoms.", "Electrons between the atoms, as in an electride, count as an atom's unless the density has a maximum there.", "The values leave out spin–orbit coupling."], "caution": "The crystal's structure or ground state is in some doubt; see the notes after the results.", "structure": {"cell": {"a": 23.795, "b": 5.884, "c": 3.198, "beta": 89.81}, "sites": [["In", "4i", 0.1021, 0, 0.4671], ["In", "4i", 0.2328, 0, 0.229], ["Ga", "2a", 0, 0, 0], ["Bi", "2d", 0, 0.5, 0.5], ["Bi", "4i", 0.3625, 0, 0.4999]], "relaxed_in": "r²SCAN+rVV10", "starting_structure": "a calculated one from the Alexandria database"}, "values": {"mean_charges_e": {"In": 0.12, "Ga": -0.12, "Bi": -0.12}, "charges_of_unlike_sites_e": {"In1": 0.17, "In2": 0.07, "Bi1": -0.02, "Bi2": -0.18}, "mean_basin_volumes_Å3": {"In": 26.5, "Ga": 21.6, "Bi": 32.1}}, "ground_state": {"method": "r²SCAN+rVV10", "program": "our DFT code", "energy_above_hull_meV_per_atom": 91, "magnetic_order": "none"}, "notes_on_the_results": {"notes": ["The remaining notes are on the crystal's structure and ground state.", "The crystal's relaxation moved far from the starting structure."]}, "run_times": {"this_property": ["Our DFT code, r²SCAN+rVV10 single point with Bader charges (8 atoms, 432 k-points): 16 s on 16 vCPUs (AMD EPYC)."]}}